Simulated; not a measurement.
{"material": "amorphous SiO₂/largely crystalline HfO₂ with an oxide layer of 50% Al and 50% Dy", "family": "dipole layers between amorphous silica and largely crystalline hafnia", "design": {"dopant": "Al", "codopant": "Dy", "share": 50}, "added_cations_1e14_per_cm2": {"Al": 3.63, "Dy": 3.63}, "method": "Learned potentials made this structure. NEP89 quenched the two films, and PET-MAD relaxed them, and then, with every mass set to 25 u, melted the middle of the stack at 5000 K, held it at 3200 K for 4.5 ps, cooled it to 1400 K in 9 ps and then to 100 K, and relaxed it. r²SCAN in our DFT code at 500 eV (PAW, Γ point, dipole correction) then relaxed it for up to 12 steps, towards 0.12 eV/Å. Atoms tagged 0 stayed where the potentials put them, and those tagged 2 moved as one body. The undoped stacks' and crystalline oxides' values were calculated beforehand in our DFT code, with the same PAW files. A threshold shift is the vacuum step of a blank, which is the same stack with a layer of HfO₂, less this stack's. The learned potential is poor for open 4f shells, so it melted Y in place of Dy, and only the DFT relaxation tells the two apart. There Dy is trivalent, with its 4f electrons held in the core, so their levels are left out of the gap.", "check_against_measurements": "This method missed its check: for six elements, differences between mean shifts were 0.32 V off, where 0.25 was allowed and predicting no change gives 0.44. That supports a large change's direction, and not its size. The other quantities are unchecked. Measured with Al alone, in other stacks: +40 mV for each 10¹⁴/cm² (Suarez-Segovia et al., IEEE Electron Device Letters), and +0.12 V for 0.56 nm of its oxide (Zheng et al., IEEE Transactions on Electron Devices, 2022). Measured with Dy alone, in other stacks: about −0.25 V from a 1 nm cap, of which an unknown share reached the interface (Van Elshocht et al., Journal of Vacuum Science and Technology B 27, 209, 2009).", "limits": "There is no silicon channel, gate metal or fixed charge, and the layer was put at the interface by hand. The potentials have no explicit long-range electrostatics. PET-MAD's energies favour large dipoles more than r²SCAN's do, so it probably exaggerates differences between layers. The slab's free faces can set its gap. The melt's height is fixed by an assumed volume for each oxide, which the added thickness mostly repeats.", "note": "This is one small glass. Its step scatters from glass to glass by 0.6 to 1.2 V, depending on the layer, so only the mean of many is a prediction. A state's shares are as our DFT code divides it among the atoms, and another division would give other shares.", "caution": "Some of these results are doubtful; see the notes after them.", "zero_of_the_shifts": "The blank only adds HfO₂ to HfO₂, which should shift nothing, yet its vacuum step lies 0.26 ± 0.05 V from that of the stack with no layer, for an unknown cause. So the zero of these shifts is unsure by about that much, and those from the blank were mostly more negative than the measured ones. This layer's mean shift is negative from the blank and positive from the stack with no layer, so the calculation doesn't show which way it moves a threshold.", "threshold_shift_of_all_cells_V": {"mean": -0.203, "standard_error": 0.077, "cells": 127, "mean_from_the_stack_with_no_layer": 0.067}, "r2SCAN": {"vacuum_step_hafnia_less_silica_eV": -2.43, "slab_gap_eV": 3.827, "highest_filled_state_shares": {"Si": 0.03, "O": 0.96, "Hf": 0.0, "Al": 0.0, "Dy": 0.01}, "lowest_empty_state_shares": {"Si": 0.0, "O": 0.39, "Hf": 0.6, "Al": 0.0, "Dy": 0.0}, "threshold_shift_V": 0.804, "largest_force_left_eV_per_angstrom": 0.117, "dopants": {"Al": {"effective_coordination_number": 3.9, "oxygen_bond_angstrom": 1.763, "share_of_its_oxygens_on_Si": 0.36, "share_of_its_oxygens_on_Hf": 0.57}, "Dy": {"effective_coordination_number": 5.01, "oxygen_bond_angstrom": 2.228, "share_of_its_oxygens_on_Si": 0.56, "share_of_its_oxygens_on_Hf": 0.39}}, "Si_O_Si_bridges": 42, "oxygens_on_one_Si": 12, "O_O_bonds": 0}, "structure_from_the_learned_potentials": {"cell_angstrom": [10.5, 10.5, 29.0], "elements": "Si Si O O Si O O Si O Si Si Si O O O O Si Si O O O O Si O O O O O Si O Si O O O O O Si O Si O Si O O O O O O O O O Si O Si Si Si Si O Si O O O O O Si Si O O O O O O Si O O O O O O Hf O O O O O Hf O O Hf O Hf O O Hf O O O Hf Hf O Hf Hf O O Hf O O O O Hf Hf O Hf Hf Hf O O O O Hf O O O O O O O Hf O Hf Hf O O Hf O O O O Hf Hf Hf O Hf O O Al Al O Dy O O O O Dy O Dy O Dy O O O O Al O Al", "tags": "10011110111001011101001010100101101010011100011111101000111000010011101011221221211222222111112112122221121222212121111222111111212221212121112211111111111111111111", "positions_angstrom": [[8.232, 5.887, 14.07], [10.06, 7.42, 6.375], [2.42, 7.739, 7.513], [3.781, 8.016, 9.764], [2.681, 2.364, 16.425], [0.668, 3.448, 9.538], [6.255, 5.559, 10.276], [6.4, 3.985, 6.921], [5.868, 10.458, 10.866], [2.596, 1.557, 12.009], [8.364, 2.34, 11.547], [7.18, 6.887, 6.069], [9.618, 8.591, 7.427], [5.92, 10.047, 13.613], [2.889, 2.609, 8.438], [0.78, 9.62, 10.296], [0.685, 3.577, 11.158], [7.529, 4.724, 9.689], [6.654, 5.325, 5.979], [0.44, 5.146, 11.477], [2.307, 5.9, 5.718], [6.117, 7.909, 5.338], [5.005, 5.054, 11.201], [0.992, 3.598, 6.912], [4.086, 4.288, 10.1], [8.722, 7.001, 5.509], [0.33, 8.929, 13.125], [6.251, 1.048, 8.485], [8.091, 9.01, 7.792], [5.212, 4.211, 12.536], [3.432, 8.661, 8.364], [2.434, 0.999, 10.498], [4.164, 1.223, 12.4], [0.709, 1.144, 8.359], [8.865, 5.608, 9.859], [4.889, 4.062, 7.491], [9.6, 6.034, 11.237], [2.571, 5.163, 8.192], [4.986, 8.916, 5.963], [2.011, 7.718, 11.672], [1.618, 0.195, 9.381], [1.362, 1.398, 16.283], [0.806, 8.001, 5.471], [0.138, 6.085, 7.136], [6.625, 2.439, 6.34], [7.738, 2.124, 12.99], [8.198, 1.076, 10.528], [8.62, 5.827, 12.487], [9.948, 2.688, 11.706], [9.963, 7.587, 11.064], [3.552, 7.784, 11.305], [2.778, 10.134, 8.356], [0.63, 8.568, 11.556], [1.266, 2.675, 8.246], [3.678, 4.028, 8.558], [6.469, 0.862, 6.86], [4.333, 6.466, 11.81], [5.099, 10.405, 12.272], [7.601, 3.473, 10.682], [7.447, 4.266, 8.121], [7.717, 10.283, 6.804], [4.834, 8.659, 7.569], [3.55, 8.438, 5.276], [6.999, 0.314, 9.779], [1.484, 5.181, 6.966], [7.299, 7.582, 7.554], [2.074, 3.107, 11.872], [7.723, 9.452, 9.279], [7.304, 0.831, 16.429], [5.354, 0.035, 5.936], [4.134, 5.769, 14.898], [2.321, 7.546, 5.899], [10.129, 10.124, 17.754], [6.001, 8.23, 16.051], [3.613, 4.404, 23.672], [6.059, 7.898, 23.72], [7.759, 0.874, 19.998], [6.378, 6.146, 21.908], [7.495, 0.898, 22.188], [0.727, 8.227, 15.882], [3.658, 6.143, 21.712], [7.875, 2.799, 18.12], [2.579, 7.824, 20.031], [8.912, 9.646, 21.711], [7.496, 4.397, 22.194], [8.866, 7.898, 23.669], [3.612, 0.899, 23.663], [2.247, 7.895, 22.19], [6.054, 0.894, 23.713], [1.098, 4.538, 18.328], [5.031, 0.879, 19.949], [5.05, 4.439, 19.887], [9.108, 9.635, 19.634], [4.941, 5.682, 17.68], [8.86, 0.9, 23.664], [2.287, 9.61, 18.097], [1.097, 7.908, 17.782], [10.16, 6.146, 23.297], [10.307, 8.023, 19.415], [2.247, 4.397, 22.194], [4.912, 9.644, 23.292], [6.377, 2.648, 21.906], [1.132, 9.647, 21.91], [6.476, 4.372, 18.402], [5.011, 7.845, 19.362], [6.058, 4.393, 23.724], [0.192, 2.76, 18.16], [8.906, 2.651, 21.712], [4.909, 6.145, 23.3], [2.244, 0.898, 22.192], [3.657, 2.654, 21.713], [9.048, 6.254, 19.537], [7.498, 7.896, 22.193], [4.003, 2.594, 19.674], [1.128, 6.146, 21.903], [7.803, 9.422, 17.994], [9.434, 10.05, 15.102], [7.819, 7.923, 20.076], [9.211, 2.744, 19.634], [8.864, 4.404, 23.67], [3.66, 9.644, 21.707], [1.127, 2.647, 21.902], [2.485, 0.842, 20.074], [10.442, 6.089, 17.891], [2.485, 4.449, 19.836], [5.366, 2.642, 18.118], [1.151, 0.892, 18.419], [2.821, 2.2, 18.071], [10.159, 9.645, 23.299], [3.824, 6.181, 19.554], [0.809, 7.894, 23.72], [0.803, 0.898, 23.721], [4.909, 2.646, 23.298], [3.801, 1.693, 15.548], [0.807, 4.394, 23.72], [10.246, 4.534, 19.869], [3.616, 7.897, 23.662], [3.804, 9.641, 19.53], [10.158, 2.647, 23.296], [6.418, 7.909, 17.898], [2.468, 4.024, 16.477], [6.508, 1.016, 18.428], [6.383, 9.645, 21.9], [8.906, 6.148, 21.711], [9.939, 8.462, 14.592], [3.605, 5.456, 16.503], [8.751, 4.593, 14.853], [5.157, 0.002, 15.63], [4.229, 8.968, 12.188], [5.184, 9.986, 17.913], [10.259, 0.916, 19.912], [6.591, 6.049, 14.052], [1.696, 10.2, 14.81], [1.706, 0.808, 13.079], [5.042, 7.734, 14.141], [2.52, 6.323, 17.732], [7.875, 2.673, 15.008], [7.741, 4.46, 20.048], [3.574, 9.175, 15.005], [7.554, 6.183, 18.083], [6.045, 3.6, 15.409], [8.708, 10.225, 16.622], [8.772, 7.262, 14.692], [5.439, 4.683, 14.206]]}, "structure_after_r2SCAN": {"cell_angstrom": [10.5, 10.5, 29.0], "elements": "Si Si O O Si O O Si O Si Si Si O O O O Si Si O O O O Si O O O O O Si O Si O O O O O Si O Si O Si O O O O O O O O O Si O Si Si Si Si O Si O O O O O Si Si O O O O O O Si O O O O O O Hf O O O O O Hf O O Hf O Hf O O Hf O O O Hf Hf O Hf Hf O O Hf O O O O Hf Hf O Hf Hf Hf O O O O Hf O O O O O O O Hf O Hf Hf O O Hf O O O O Hf Hf Hf O Hf O O Al Al O Dy O O O O Dy O Dy O Dy O O O O Al O Al", "tags": "10011110111001011101001010100101101010011100011111101000111000010011101011221221211222222111112112122221121222212121111222111111212221212121112211111111111111111111", "positions_angstrom": [[8.082, 6.129, 13.928], [10.06, 7.42, 6.375], [2.42, 7.739, 7.513], [3.751, 7.954, 9.732], [2.36, 2.75, 16.084], [0.62, 3.467, 9.502], [6.224, 5.572, 10.279], [6.4, 3.985, 6.921], [5.618, 10.316, 10.633], [2.515, 1.655, 11.955], [8.272, 2.406, 11.635], [7.18, 6.887, 6.069], [9.618, 8.591, 7.427], [5.792, 10.079, 13.355], [2.889, 2.609, 8.438], [0.757, 9.571, 10.2], [0.589, 3.608, 11.113], [7.493, 4.743, 9.673], [6.654, 5.325, 5.979], [0.314, 5.165, 11.453], [2.307, 5.9, 5.718], [6.117, 7.909, 5.338], [4.968, 5.084, 11.202], [0.992, 3.598, 6.912], [4.08, 4.277, 10.106], [8.722, 7.001, 5.509], [0.34, 9.095, 13.002], [6.251, 1.048, 8.485], [8.091, 9.01, 7.792], [5.157, 4.274, 12.574], [3.432, 8.661, 8.364], [2.346, 1.008, 10.489], [4.099, 1.293, 12.302], [0.709, 1.144, 8.359], [8.81, 5.659, 9.792], [4.889, 4.062, 7.491], [9.49, 6.064, 11.195], [2.571, 5.163, 8.192], [4.986, 8.916, 5.963], [1.86, 7.596, 11.556], [1.597, 0.181, 9.347], [1.057, 1.772, 15.939], [0.806, 8.001, 5.471], [0.138, 6.085, 7.136], [6.625, 2.439, 6.34], [7.722, 2.435, 13.135], [7.92, 1.038, 10.806], [8.456, 5.783, 12.387], [9.888, 2.66, 11.654], [9.815, 7.632, 11.113], [3.406, 7.748, 11.248], [2.778, 10.134, 8.356], [0.557, 8.572, 11.479], [1.266, 2.675, 8.246], [3.678, 4.028, 8.558], [6.469, 0.862, 6.86], [4.279, 6.504, 11.78], [4.904, 10.405, 12.055], [7.58, 3.484, 10.653], [7.447, 4.266, 8.121], [7.717, 10.283, 6.804], [4.834, 8.659, 7.569], [3.55, 8.438, 5.276], [6.919, 0.288, 9.791], [1.484, 5.181, 6.966], [7.299, 7.582, 7.554], [2.017, 3.204, 11.793], [7.776, 9.503, 9.285], [6.969, 1.117, 16.092], [5.354, 0.035, 5.936], [3.911, 6.033, 14.64], [2.321, 7.546, 5.899], [9.756, 10.49, 17.426], [5.894, 8.642, 15.786], [3.163, 4.787, 23.286], [5.608, 8.281, 23.333], [7.345, 1.272, 19.638], [5.928, 6.529, 21.521], [7.045, 1.281, 21.801], [0.462, 8.493, 15.707], [3.207, 6.526, 21.325], [7.539, 3.128, 17.657], [2.082, 8.203, 19.59], [8.462, 10.029, 21.324], [7.046, 4.78, 21.807], [8.416, 8.282, 23.282], [3.162, 1.282, 23.276], [1.797, 8.278, 21.803], [5.603, 1.277, 23.326], [0.699, 4.9, 17.994], [4.622, 1.238, 19.594], [4.64, 4.834, 19.421], [8.728, 10.038, 19.279], [4.552, 6.161, 17.31], [8.41, 1.283, 23.278], [1.92, 10.038, 17.69], [0.758, 8.259, 17.646], [9.71, 6.529, 22.91], [9.868, 8.396, 19.162], [1.797, 4.78, 21.807], [4.462, 10.027, 22.905], [5.927, 3.031, 21.519], [0.682, 10.03, 21.523], [6.079, 4.726, 17.796], [4.562, 8.242, 19.074], [5.607, 4.776, 23.337], [-0.23, 3.142, 17.763], [8.456, 3.034, 21.325], [4.459, 6.528, 22.913], [1.793, 1.281, 21.806], [3.206, 3.037, 21.327], [8.614, 6.592, 19.174], [7.048, 8.279, 21.807], [3.634, 2.998, 19.315], [0.678, 6.529, 21.516], [7.441, 9.785, 17.69], [9.184, 10.303, 14.814], [7.349, 8.286, 19.689], [8.785, 3.129, 19.248], [8.414, 4.787, 23.283], [3.21, 10.027, 21.321], [0.676, 3.03, 21.516], [2.062, 1.222, 19.703], [10.058, 6.48, 17.626], [2.06, 4.822, 19.516], [4.995, 2.967, 17.791], [0.756, 1.298, 18.058], [2.424, 2.635, 17.746], [9.709, 10.029, 22.912], [3.447, 6.538, 19.181], [0.358, 8.277, 23.333], [0.353, 1.281, 23.334], [4.459, 3.03, 22.912], [3.577, 2.115, 15.307], [0.357, 4.777, 23.333], [9.843, 4.882, 19.526], [3.166, 8.28, 23.275], [3.412, 10.049, 19.139], [9.708, 3.03, 22.91], [6.05, 8.272, 17.662], [2.105, 4.4, 16.114], [6.111, 1.353, 18.067], [5.933, 10.028, 21.513], [8.456, 6.531, 21.324], [9.766, 8.738, 14.357], [3.19, 5.844, 16.174], [8.646, 4.984, 14.891], [4.934, 0.373, 15.223], [3.926, 9.045, 12.091], [4.812, 10.328, 17.553], [9.857, 1.318, 19.558], [6.444, 6.274, 13.927], [1.51, 10.37, 14.771], [1.635, 0.988, 13.065], [4.938, 7.979, 13.986], [2.123, 6.638, 17.428], [7.822, 3.076, 15.138], [7.322, 4.787, 19.61], [3.421, 9.412, 14.86], [7.18, 6.55, 17.704], [5.958, 4.188, 15.619], [8.335, 10.46, 16.264], [8.576, 7.582, 14.315], [5.284, 4.964, 14.174]]}, "notes_on_the_results": {"known_limit": "Where our DFT code holds a lanthanide's 4f shell in the core, it uses pslibrary's PAW files with an added f projector. That projector was set by agreement with VASP, so a repeat in VASP isn't wholly independent. "}, "run_times": ["melt and quench of 2 cells with the learned potential PET-MAD, 64 runs (164 atoms): 2,225 to 6,183 s each on 4 vCPUs (AMD EPYC, Intel Xeon).", "r²SCAN relaxation in our DFT code, 128 runs (164 atoms): 113 to 864 s each on 16 vCPUs (AMD EPYC, Intel Xeon).", "HSE06 single point in our DFT code, 4 runs (164 atoms): 510 to 821 s each on 16 vCPUs (AMD EPYC, Intel Xeon)."]}